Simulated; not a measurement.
{"formula": "Sr3MgSb2O9", "space_group": "P-3m1", "property": "large polarons", "method": {"name": "r²SCAN, by Fröhlich's model and Feynman's solution of it, from the band masses, the Born charges and the vibrations at Γ", "program": "dft", "known_error": "In our tests on six simple semiconductors and halides, the electrons' coupling lay within 20% of the value that follows from measurements in five (listed by Devreese, arXiv:cond-mat/0004497) and was half of it in CuCl (whose measured phonon we took from memory), and holes, edges of d or f bands and compounds of Pb, Bi or Po weren't tested."}, "notes": ["Spin–orbit coupling is left out. Where an edge is made of the levels of Sb, other than s levels, it can change that carrier's mass severalfold, and the other values change with the mass.", "Masses are in electron masses, at the polar phonons' energy from each band edge, and α is the Fröhlich coupling. The model leaves out short-range forces, which can trap a carrier whatever its α.", "The remaining notes are on the crystal's structure and ground state.", "The gap in r²SCAN is typically 20 to 30% too narrow, by our tests."], "caution": "Some of these results are doubtful; see the notes after them.", "structure": {"cell": {"a": 5.638, "c": 6.935}, "sites": [["Sr", "1a", 0, 0, 0], ["Sr", "2d", "1/3", "2/3", 0.3481], ["Mg", "1b", 0, 0, 0.5], ["Sb", "2d", "1/3", "2/3", 0.8264], ["O", "3e", 0.5, 0, 0], ["O", "6i", 0.1687, 0.8313, 0.674]], "relaxed_in": "r²SCAN", "starting_structure": "a calculated one from the Alexandria database"}, "values": {"electron_frohlich_coupling": null, "electron_polaron_binding_meV": null, "electron_polaron_mass_m_e": null, "hole_frohlich_coupling": null, "hole_polaron_binding_meV": null, "hole_polaron_mass_m_e": null, "mean_longitudinal_polar_phonon_meV": null}, "ground_state": {"method": "r²SCAN", "program": "dft", "energy_above_hull_meV_per_atom": 0, "magnetic_order": "none"}, "notes_on_the_results": {"notes": ["A vibration at Γ is imaginary, at 71i cm⁻¹, so the crystal would distort. That vibration's kinetic energy is 100% O.", "ε∞ is 3.71. What follows is for the undistorted crystal, and leaves out any vibration that stays imaginary with the long wave's own field. By the others, 1/ε∞ − 1/ε₀, as a mean over directions, is 0.227. The longitudinal polar modes that screen most lie between 21 and 98 meV. One mean stands for them only roughly. Of all this, only ε∞ counts as a value.", "Electrons, at Γ: the conductivity mass is 0.30, and α uses ⟨√m⟩² = 0.30. Summed over the polar modes, α is 2.02, and with a mean phonon of 55 meV the length √(ħ/2mω) is 15.2 Å. The polaron is bound by 114 meV, and its mass is 0.44. None of these numbers for the electrons counts as a value, since the crystal would distort.", "Holes, at A: the conductivity mass is 1.3, and α uses ⟨√m⟩² = 1.7. Summed over the polar modes, α is 4.81, and with a mean phonon of 55 meV the length √(ħ/2mω) is 6.4 Å. The polaron is bound by 284 meV, and its mass is 6.8. With the band's anisotropy, the coupling is taken to add to the polaron's mass as α = 5.59 would in a round band. By direction and band, the masses run from about 0.95 to 3.7 or more, so one mass stands for them only roughly. The polaron's mass is unsure, since at so strong a coupling it rises steeply with any error in α, and the carrier may trap itself. None of these numbers for the holes counts as a value, since the crystal would distort."]}, "run_times": {"this_property": ["r²SCAN DFPT Γ-point phonons, permittivity and Born charges with their ground state (15 atoms, 100 k-points, further k-points of its own for the field's response): 43 s on 16 vCPUs (AMD EPYC).", "r²SCAN single point with band energies, 2 runs (15 atoms, 4×4×4 k-mesh, bands at 56 k-points): 15 to 16 s each on 4 vCPUs (AMD EPYC).", "Together these used 14 vCPU-minutes."]}}